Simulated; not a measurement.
{"formula": "Mg5NiAg4", "space_group": "P4/mmm", "property": "Bader charges", "method": {"name": "r²SCAN, with Bader's analysis of the density", "program": "our DFT code", "known_error": "In our tests on over 100 crystals, our DFT code's and VASP's mean charges of an element differed by 0.01 e in the median, and by about 0.3 e at most, in perchlorates, where our DFT code's match a calculation with all the electrons."}, "notes": ["Sites are numbered by element in the order of the structure's list, and are given only where an element's atoms differ by 0.05 e or more.", "A Bader charge is not an oxidation state: in a salt it's usually smaller, and in an alloy it also counts how the atoms share the space.", "Our own script averages the atoms' charges, and gives any maximum of the density on a bond between two like atoms of a non-metal or metalloid to those atoms.", "Electrons between the atoms, as in an electride, count as an atom's unless the density has a maximum there."], "structure": {"cell": {"a": 3.197, "c": 16.785}, "sites": [["Mg", "1a", 0, 0, 0], ["Mg", "2g", 0, 0, 0.2073], ["Mg", "2g", 0, 0, 0.4147], ["Ni", "1d", 0.5, 0.5, 0.5], ["Ag", "2h", 0.5, 0.5, 0.1031], ["Ag", "2h", 0.5, 0.5, 0.3122]], "relaxed_in": "r²SCAN", "starting_structure": "a calculated one from the Alexandria database"}, "values": {"mean_charges_e": {"Mg": 1.55, "Ni": -1.76, "Ag": -1.5}, "charges_of_unlike_sites_e": {"Ag1": -1.55, "Ag2": -1.45}, "mean_basin_volumes_Å3": {"Mg": 6.1, "Ni": 25.2, "Ag": 29.0}}, "ground_state": {"method": "r²SCAN", "program": "our DFT code", "energy_above_hull_meV_per_atom": 24, "magnetic_order": "none"}, "run_times": {"this_property": ["Our DFT code, r²SCAN single point with Bader charges (10 atoms, 484 k-points): 22 s on 4 vCPUs (AMD EPYC)."]}}